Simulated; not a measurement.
{"fragment": "CH3C(CH2)NCHC", "formula": "C5H6N", "face": "CoSi₂(111)", "about": "Part of a network of reactions for the thermal atomic layer deposition of CoSi2 on itself. The slab was cut from the crystal at rev-vdW-DF2's lattice (a = 5.349 Å), and is 10.7 Å thick, with its lowest 50% of atoms held and Si outermost. In rev-vdW-DF2 it had the lowest surface energy of 18 endings of 9 low-index faces that aren't polar, each in its smallest cell, at chemical potentials midway between those of the film's equilibria with its two neighbouring solids. In rev-vdW-DF2's tests of this slab with Cl, CO and an adatom, a finer k-mesh than the energies' moved an energy of adsorption by up to 0.02 eV (1.6%), a wider cell (where the site was the same) by 0.01 eV (1.2%), and more held layers by 0.09 eV (7.5%), where the percentages are of those energies' mean size.", "method": "Plane-wave PAW DFT. rev-vdW-DF2 made the structures and vibrations, from starts that learned potentials proposed, and r²SCAN+rVV10, optB88-vdW and RPBE are single points on those structures. optB88-vdW is close kin to rev-vdW-DF2, so their agreement shows little, and RPBE has no dispersion, so it binds large fragments too weakly. A star marks what is adsorbed. Each fragment is alone in its cell on a clean face, where a film that grows is crowded and rough. Energies are electronic, with no zero-point energy unless they say so. The slab is Co36Si72, with its lowest 54 atoms held, in a cell of 1.12 nm² by 27.5 Å, with a dipole correction. Its k-mesh is 2×2 shifted for structures and 3×3 shifted for energies, which are extrapolated from a Gaussian smearing of 0.2 eV. Each energy had a search for lower electronic states. rev-vdW-DF2's also tested for a magnet, and the other methods have spin only where it found one. Free molecules and solids were relaxed in rev-vdW-DF2 too, in cells and meshes of their own, and each method has one cutoff for them and the slab. Atoms count as bonded within 1.22 times the sum of their covalent radii plus 0.1 Å, and hollows of different stacking aren't told apart. Wavenumbers are with the slab held still, so by the reduced mass the stretch of a bond to one of its atoms is too low, by up to about half where that atom is much the lighter.", "search": "The learned potential PET-MAD relaxed 112 starts, which were made by docking it at random sites. It then tried 96 changes to the lowest. Another learned potential relaxed 144 more starts. DFT relaxed 5 of the proposed structures.", "known_errors": ["Against 9 binding energies of H, O and small molecules on Ru, Rh and Ir, derived from measurements, the mean absolute error was 0.33 eV (29% of the mean size) in rev-vdW-DF2, 0.49 (43%) in r²SCAN+rVV10, 0.33 (29%) in optB88-vdW and 0.29 (25%) in RPBE. In rev-vdW-DF2, all of them were too strong. RPBE's error is mostly that of NH₃ and two alkanes, which it binds too weakly or not at all. In rev-vdW-DF2, 7 differences between them of over 0.2 eV (0.61 on average) were 25% off, and 100% had the right sign. So rev-vdW-DF2 missed our pass mark (0.2 eV and 25%, with differences under 50% off and 85% right in sign). Trends between faces are barely tested. No measured case had a halogen, a precursor or a large ligand, or was on Mo or a compound.", "A random 75 early fragments were searched again, about three times as hard and from another seed. In rev-vdW-DF2 that found a state over 0.1 eV lower (3% of a mean formation energy) in 6 of them, by at most 0.8 eV. The larger ones among them had had about 50 to 65 starts on PET-MAD, where later ones have 112."], "first_starts_that_became_something_else_on_PET-MAD": {"cyclo[C(CH3)CH2CCHN]*": 5, "cyclo[CCHN(C(CH2)(CH3))]*": 1, "cyclo[C(CH2)(CH3)CCHN]*": 1, "cyclo[C(CH3)CH2CH(C)N]*": 1, "others": 1}, "formation_energy_eV": {"reaction": "5 CH4(g) + NH3(g) → CH3C(CH2)NCHC* + 8.5 H2(g)", "rev-vdW-DF2": 5.84, "r²SCAN+rVV10": 6.35, "optB88-vdW": 5.85, "RPBE": 7.75, "range": "1.91 eV, 30% of their mean size (0.51 eV without RPBE)", "signs": "agree"}, "in_rev-vdW-DF2": {"bonded": "C to 1 Co and 1 Si (×2); N to 1 Si; H to 1 Co", "bonds_to_the_slab_Å": {"C1–Si(s)": [1.82], "C1–Co(s)": [1.96], "N4–Si(s)": [1.89], "C6–Si(s)": [2.02], "C6–Co(s)": [2.23], "H7–Co(s)": [1.76]}, "own_bonds_Å": {"C1–C2": 1.34, "C2–N4": 1.43, "N4–C5": 1.31, "C5–C6": 1.46, "C6–H7": 1.17, "C5–C9": 1.49}, "bader_charge_e": -1.82, "bader_charges_e": {"C1": -0.94, "C2": 0.27, "N4": -1.41, "C5": 0.58, "C6": -0.57, "C9": 0.02}, "work_function_eV": {"clean": 5.15, "with_it": 4.0}, "d_band_centre_of_the_bonded_atoms_when_clean_eV": -1.26, "largest_move_of_a_slab_atom_Å": 0.21, "poses_and_their_eV_above_it_on_the_structures_mesh": [["C to 1 Co and 1 Si (×2); N to 1 Si; H to 1 Co", 0.0], ["C to 1 Co and 1 Si; N to 1 Si", 0.05], ["C to 1 Co and 1 Si; N to 1 Si; C to 1 Si", 0.08], ["C to 1 Co and 1 Si; N to 1 Si; C to 1 Co", 0.11], ["C to 1 Co and 1 Si; C to 1 Si", 0.19]], "structure_Å": "C1 0.00 0.00 1.11; C2 0.43 0.75 2.14; H3 0.10 0.71 3.18; N4 1.33 1.79 1.74; C5 2.52 2.06 2.24; C6 3.35 3.03 1.53; H7 2.65 3.90 1.19; H8 4.08 3.55 2.17; C9 3.02 1.35 3.46; H10 2.67 0.31 3.46; H11 4.12 1.37 3.48; H12 2.64 1.84 4.37; Co(s) 0.73 0.18 -0.70; Si(s) -1.23 -0.98 0.18; Si(s) 0.76 2.35 0.02; Co(s) 2.65 3.53 -0.53; Si(s) 4.55 2.33 0.06"}, "run_times": ["a search for a fragment's poses with the learned potential PET-MAD (120 atoms): 920 s on 16 vCPUs (AMD EPYC).", "relaxations with a learned potential, and not DFT (120 atoms): 30 s on one shared H100.", "rev-vdW-DF2 relaxation of a slab, 6 runs (108 to 120 atoms): 32 to 153 s each on 16 vCPUs (AMD EPYC).", "rev-vdW-DF2 single point on a slab, with a search for lower electronic states, 4 runs (108 to 120 atoms): 19 to 350 s each on 16 vCPUs (AMD EPYC).", "r²SCAN+rVV10 single point on a slab, with a search for lower electronic states, 2 runs (108 to 120 atoms): 115 to 245 s each on 16 vCPUs (AMD EPYC).", "optB88-vdW single point on a slab, with a search for lower electronic states, 2 runs (108 to 120 atoms): 45 to 49 s each on 16 vCPUs (AMD EPYC).", "RPBE single point on a slab, with a search for lower electronic states, 2 runs (108 to 120 atoms): 34 to 67 s each on 16 vCPUs (AMD EPYC, Intel Xeon).", "rev-vdW-DF2 force constants of an adsorbate by finite differences in the DFT code, 2 runs (120 atoms): 526 to 813 s each on 16 vCPUs (AMD EPYC)."]}